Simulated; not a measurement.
{"formula": "Pa4PuO10", "space_group": "R-3m", "property": "electric field gradients and quadrupole couplings", "method": {"name": "r²SCAN", "program": "dft", "known_error": "In our tests on 74 crystals, none a known magnet or with a U, 83 quadrupole couplings lay typically 10% from the measured ones, but small ones can be far off, and in four salts with nearly degenerate d orbitals Fe's Mössbauer splittings were mostly 1.6 to 3 times too large."}, "notes": ["The gradients are for atoms at rest. Vzz is the tensor's principal value of largest size. A coupling is the size of eQVzz/h, for the isotope's tabulated quadrupole moment Q (Stone, IAEA, INDC(NDS)-0833, 2021). A site's number counts its element's sites in the structure's order.", "Spin–orbit coupling is left out, which can move the gradients at and beside Pa and Pu. In our tests it moved some heavy elements' by next to nothing, and Bi's in Bi₂Se₃ by over half.", "The gradients are those of the magnetic state, whose order, uneven filling of the orbitals or slight distortion can give a site a gradient or an asymmetry that the structure's symmetry forbids. Where it makes a site's atoms differ, the largest is given. An NQR line leaves out the hyperfine field of that order, which would split it.", "The remaining notes are on the crystal's structure and ground state.", "Few compounds of Pa have been made, so a missing competing phase is likelier than usual.", "A partly filled 5f shell has several states in r²SCAN, and a calculation can end in one that is up to 0.1 eV per atom above the lowest, with another gap and another ranking of the magnetic orders.", "The ground state's moments on protactinium and plutonium are the spins alone, without the orbital moments that spin–orbit coupling brings. The real moments on protactinium and plutonium, and their order, may be quite different, or they may vanish.", "r²SCAN can give a metal moments that are too large, or that the real one lacks, and can choose the wrong order."], "caution": "Some of these results are doubtful; see the notes after them.", "structure": {"cell": {"a": 3.875, "c": 47.133}, "sites": [["Pa", "6c", 0, 0, 0.2001], ["Pa", "6c", 0, 0, 0.3993], ["Pu", "3a", 0, 0, 0], ["O", "6c", 0, 0, 0.0529], ["O", "6c", 0, 0, 0.1501], ["O", "6c", 0, 0, 0.2493], ["O", "6c", 0, 0, 0.353], ["O", "6c", 0, 0, 0.4503]], "relaxed_in": "r²SCAN", "starting_structure": "a calculated one from the Alexandria database"}, "values": {"sites": {"Pa1": {"Vzz_1e21_V_per_m2": null}, "Pa2": {"Vzz_1e21_V_per_m2": null}, "Pu": {"Vzz_1e21_V_per_m2": null}, "O1": {"Vzz_1e21_V_per_m2": -0.36, "asymmetry": 0.02, "Vzz_axis": "along c (towards a neighbouring Pu)", "isotope": "17O", "quadrupole_coupling_size_MHz": 0.223, "highest_NQR_line_MHz": 0.067}, "O2": {"Vzz_1e21_V_per_m2": 0.03}, "O3": {"Vzz_1e21_V_per_m2": 0.31, "asymmetry": 0.02, "Vzz_axis": "towards a neighbouring Pa", "isotope": "17O", "quadrupole_coupling_size_MHz": 0.195, "highest_NQR_line_MHz": 0.058}, "O4": {"Vzz_1e21_V_per_m2": 0.66, "asymmetry": 0.96, "Vzz_axis": "at right angles to c", "isotope": "17O", "quadrupole_coupling_size_MHz": 0.407, "highest_NQR_line_MHz": 0.108}, "O5": {"Vzz_1e21_V_per_m2": -0.09, "asymmetry": 0.19, "Vzz_axis": "at 41° to its shortest bond (to Pa)", "isotope": "17O", "quadrupole_coupling_size_MHz": 0.055, "highest_NQR_line_MHz": 0.016}}}, "ground_state": {"method": "r²SCAN", "program": "dft", "energy_above_hull_meV_per_atom": 12, "magnetic_order": "ferromagnetic", "kind_of_order_is_decided_in_this_method": false}, "notes_on_the_results": {"notes": ["In 10²¹ V/m², Vzz comes out as −5.51 (asymmetry 0.14) at Pa1, −6.67 (asymmetry 0.07) at Pa2 and +13.9 (asymmetry 0.57) at Pu. That isn't given as a value, since the f shell may be partly filled, and this calculation can't be relied on for which of its orbitals are filled.", "By Löwdin's projections, O1's p orbital along the axis of Vzz holds 1.62 electrons, and the two across it 1.59 each on average; O3's p orbital along the axis of Vzz holds 1.59 electrons, and the two across it 1.61 each on average; O4's p orbital along the axis of Vzz holds 1.61 electrons, and the two across it 1.60 each on average. These counts move charge from anions to cations, so they compare only between sites with like neighbours, and to about 0.03 electron. In our tests an imbalance of under 0.2 electron followed the gradient poorly.", "At O2 the asymmetry comes out as 0.55, with Vzz at 24° to its shortest bond (to Pa), and 17O's coupling and highest NQR line as 0.018 and 0.005 MHz. Only Vzz is given as a value, and it shows only that the gradient is near zero, since in a metal so small a one may be mostly the k-mesh's noise.", "Where the asymmetry is near 1, Vzz's sign and axis say little.", "The remaining notes are on the crystal's structure and ground state.", "The magnetic order is undecided, since a further order might lie lower by a rougher run, and the search that included it couldn't be completed.", "A distortion to a lower symmetry strains the crystal by up to 0.3% and shifts atoms by up to 0.02 Å, which is averaged out in the structure that is given.", "r²SCAN puts the filled 5f levels of protactinium and plutonium too high and the empty ones too low, which can close a gap, and then makes its magnetic order unreliable. Such salts are usually insulators, so the real crystal may well have a gap.", "Spin–orbit coupling takes the ground state's density of states at the Fermi level from 0.43 to 0.73 per eV per atom. So large a change may come from a sharp peak, and is then unreliable."]}, "run_times": {"this_property": ["r²SCAN single point with electric field gradients, 2 runs (15 atoms, spin-polarised): 4.6 min (507 k-points) and 8.5 min (1,156 k-points) on 16 vCPUs (Intel Xeon).", "r²SCAN single point (15 atoms, 507 k-points, spin-polarised): 3.6 min on 16 vCPUs (Intel Xeon).", "Together these used 4.5 vCPU-hours."]}}